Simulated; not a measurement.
{"formula": "Sr14Sn3As12", "space_group": "R3", "property": "Raman spectrum", "method": {"name": "harmonic modes at Γ, from force constants by displacements in r²SCAN+rVV10, and Born charges and Raman tensors by perturbation theory in r²SCAN, with Placzek's formula for a powder's areas at 532 nm and 300 K, off resonance", "program": "The DFT code, with our own scripts for the modes, their symmetries and their areas", "known_error": "In our tests on 40 insulators, half of 110 measured Raman lines were met within 1.4%, and nine in ten within 7%; the line of largest area was the one that is measured strongest in 8 of 10 crystals (whose spectra we took from memory), and no efficiency was set against a measured one."}, "notes": ["Strongest means of largest area. Widths aren't calculated, and a narrow line may stand taller.", "Only a few kinds of bond are examined in naming a mode's motion, so it may also stretch others.", "Stability away from Γ wasn't calculated.", "The values leave out spin–orbit coupling.", "The remaining notes are on the crystal's structure and ground state.", "The gap in r²SCAN+rVV10 is typically 20 to 30% too narrow, by our tests."], "caution": "Some of these results are doubtful; see the notes after them.", "structure": {"cell": {"a": 13.058, "c": 17.267}, "sites": [["Sr", "3a", 0, 0, 0], ["Sr", "3a", 0, 0, 0.2139], ["Sr", "9b", 0.0423, 0.4435, 0.8244], ["Sr", "9b", 0.046, 0.5951, 0.5825], ["Sr", "9b", 0.0476, 0.5972, 0.0881], ["Sr", "9b", 0.0721, 0.4771, 0.3423], ["Sn", "3a", 0, 0, 0.4011], ["Sn", "3a", 0, 0, 0.5653], ["Sn", "3a", 0, 0, 0.792], ["As", "9b", 0.1605, 0.7094, 0.768], ["As", "9b", 0.1671, 0.4629, 0.0086], ["As", "9b", 0.1694, 0.7205, 0.2627], ["As", "9b", 0.1705, 0.4564, 0.5278]], "relaxed_in": "r²SCAN+rVV10", "starting_structure": "a calculated one from the Materials Project"}, "values": {"lines_allowed_by_symmetry": 56, "strongest_line_cm-1": 214, "strongest_line_percent_of_area": 10, "strongest_line_efficiency_1e-9_per_cm_per_sr": 2600, "total_efficiency_1e-9_per_cm_per_sr": 26000, "lines": [{"frequency_cm-1": 50, "symmetry": "E", "area_percent_of_strongest": null, "kinetic_energy_and_motion": "Sr 62%, As 22%, Sn 16%"}, {"frequency_cm-1": 52, "symmetry": "A", "area_percent_of_strongest": 42, "kinetic_energy_and_motion": "Sr 51%, Sn 36%"}, {"frequency_cm-1": 53, "symmetry": "E", "area_percent_of_strongest": 16, "kinetic_energy_and_motion": "Sr 68%, As 24%"}, {"frequency_cm-1": 58, "symmetry": "E", "area_percent_of_strongest": 4, "kinetic_energy_and_motion": "Sr 79%"}, {"frequency_cm-1": 66, "symmetry": "E", "area_percent_of_strongest": 18, "kinetic_energy_and_motion": "Sr 57%, As 29%"}, {"frequency_cm-1": 67, "symmetry": "A", "area_percent_of_strongest": 7, "kinetic_energy_and_motion": "Sr 77%, As 22%"}, {"frequency_cm-1": 69, "symmetry": "E", "area_percent_of_strongest": 26, "kinetic_energy_and_motion": "Sr 46%, As 32%, Sn 22%"}, {"frequency_cm-1": 72, "symmetry": "A", "area_percent_of_strongest": "<1", "kinetic_energy_and_motion": "Sr 62%, Sn 20%, As 18%"}, {"frequency_cm-1": 73, "symmetry": "E", "area_percent_of_strongest": 6, "kinetic_energy_and_motion": "Sr 57%, As 27%, Sn 16%"}, {"frequency_cm-1": 73, "symmetry": "A", "area_percent_of_strongest": "<1", "kinetic_energy_and_motion": "Sr 59%, As 40%"}, {"frequency_cm-1": 76, "symmetry": "A", "area_percent_of_strongest": 23, "kinetic_energy_and_motion": "Sr 66%, As 25%"}, {"frequency_cm-1": 78, "symmetry": "E", "area_percent_of_strongest": 18, "kinetic_energy_and_motion": "Sr 53%, As 29%, Sn 18%"}, {"frequency_cm-1": 83, "symmetry": "A", "area_percent_of_strongest": 3, "kinetic_energy_and_motion": "Sr 71%, As 22%"}, {"frequency_cm-1": 84, "symmetry": "A", "area_percent_of_strongest": 35, "kinetic_energy_and_motion": "Sr 70%, As 19%"}, {"frequency_cm-1": 87, "symmetry": "E", "area_percent_of_strongest": 17, "kinetic_energy_and_motion": "Sr 51%, As 36%"}, {"frequency_cm-1": 91, "symmetry": "E", "area_percent_of_strongest": 14, "kinetic_energy_and_motion": "Sr 49%, As 27%, Sn 23%"}, {"frequency_cm-1": 93, "symmetry": "A", "area_percent_of_strongest": 12, "kinetic_energy_and_motion": "Sr 69%, As 21%"}, {"frequency_cm-1": 96, "symmetry": "A", "area_percent_of_strongest": 37, "kinetic_energy_and_motion": "Sr 49%, As 43%"}, {"frequency_cm-1": 99, "symmetry": "A", "area_percent_of_strongest": 17, "kinetic_energy_and_motion": "Sr 56%, As 25%, Sn 18%"}, {"frequency_cm-1": 102, "symmetry": "E", "area_percent_of_strongest": 28, "kinetic_energy_and_motion": "Sr 54%, As 38%"}, {"frequency_cm-1": 105, "symmetry": "E", "area_percent_of_strongest": 16, "kinetic_energy_and_motion": "Sr 62%, As 33%"}, {"frequency_cm-1": 108, "symmetry": "E", "area_percent_of_strongest": 19, "kinetic_energy_and_motion": "As 67%, Sr 29%"}, {"frequency_cm-1": 111, "symmetry": "A", "area_percent_of_strongest": 7, "kinetic_energy_and_motion": "Sr 68%, As 32%"}, {"frequency_cm-1": 113, "symmetry": "E", "area_percent_of_strongest": 6, "kinetic_energy_and_motion": "Sr 66%, As 32%"}, {"frequency_cm-1": 113, "symmetry": "A", "area_percent_of_strongest": 8, "kinetic_energy_and_motion": "As 58%, Sr 40%"}, {"frequency_cm-1": 115, "symmetry": "E", "area_percent_of_strongest": 5, "kinetic_energy_and_motion": "As 51%, Sr 46%"}, {"frequency_cm-1": 116, "symmetry": "A", "area_percent_of_strongest": 28, "kinetic_energy_and_motion": "Sr 64%, As 28%"}, {"frequency_cm-1": 120, "symmetry": "A", "area_percent_of_strongest": 10, "kinetic_energy_and_motion": "As 64%, Sr 31%"}, {"frequency_cm-1": 120, "symmetry": "E", "area_percent_of_strongest": 6, "kinetic_energy_and_motion": "Sr 50%, As 48%"}, {"frequency_cm-1": 125, "symmetry": "E", "area_percent_of_strongest": 4, "kinetic_energy_and_motion": "Sr 68%, As 31%"}, {"frequency_cm-1": 125, "symmetry": "A", "area_percent_of_strongest": 2, "kinetic_energy_and_motion": "Sr 56%, As 35%"}, {"frequency_cm-1": 129, "symmetry": "E", "area_percent_of_strongest": 3, "kinetic_energy_and_motion": "Sr 49%, As 48%"}, {"frequency_cm-1": 131, "symmetry": "A", "area_percent_of_strongest": 25, "kinetic_energy_and_motion": "As 48%, Sr 43%"}, {"frequency_cm-1": 133, "symmetry": "E", "area_percent_of_strongest": 1, "kinetic_energy_and_motion": "Sr 66%, As 33%"}, {"frequency_cm-1": 136, "symmetry": "E", "area_percent_of_strongest": 5, "kinetic_energy_and_motion": "Sr 68%, As 30%"}, {"frequency_cm-1": 136, "symmetry": "A", "area_percent_of_strongest": 4, "kinetic_energy_and_motion": "Sr 53%, As 45%"}, {"frequency_cm-1": 140, "symmetry": "A", "area_percent_of_strongest": 4, "kinetic_energy_and_motion": "Sr 59%, As 37%"}, {"frequency_cm-1": 143, "symmetry": "A", "area_percent_of_strongest": 10, "kinetic_energy_and_motion": "As 63%, Sr 35%"}, {"frequency_cm-1": 145, "symmetry": "E", "area_percent_of_strongest": 7, "kinetic_energy_and_motion": "As 56%, Sr 40%"}, {"frequency_cm-1": 146, "symmetry": "E", "area_percent_of_strongest": 7, "kinetic_energy_and_motion": "As 58%, Sr 41%"}, {"frequency_cm-1": 149, "symmetry": "A", "area_percent_of_strongest": 10, "kinetic_energy_and_motion": "As 56%, Sr 40%"}, {"frequency_cm-1": 152, "symmetry": "E", "area_percent_of_strongest": 7, "kinetic_energy_and_motion": "As 55%, Sr 40%"}, {"frequency_cm-1": 153, "symmetry": "A", "area_percent_of_strongest": 3, "kinetic_energy_and_motion": "Sr 58%, As 41%"}, {"frequency_cm-1": 156, "symmetry": "E", "area_percent_of_strongest": 20, "kinetic_energy_and_motion": "As 52%, Sr 47%"}, {"frequency_cm-1": 156, "symmetry": "A", "area_percent_of_strongest": 23, "kinetic_energy_and_motion": "Sr 47%, As 44%"}, {"frequency_cm-1": 159, "symmetry": "E", "area_percent_of_strongest": 18, "kinetic_energy_and_motion": "As 62%, Sr 35%"}, {"frequency_cm-1": 161, "symmetry": "A", "area_percent_of_strongest": 8, "kinetic_energy_and_motion": "As 55%, Sr 41%"}, {"frequency_cm-1": 162, "symmetry": "E", "area_percent_of_strongest": 16, "kinetic_energy_and_motion": "As 53%, Sr 33%"}, {"frequency_cm-1": 167, "symmetry": "A", "area_percent_of_strongest": 59, "kinetic_energy_and_motion": "As 68%, Sr 26%"}, {"frequency_cm-1": 169, "symmetry": "E", "area_percent_of_strongest": 31, "kinetic_energy_and_motion": "As 67%, Sr 22%"}, {"frequency_cm-1": 169, "symmetry": "A", "area_percent_of_strongest": 70, "kinetic_energy_and_motion": "As 50%, Sr 40%"}, {"frequency_cm-1": 173, "symmetry": "A", "area_percent_of_strongest": 36, "kinetic_energy_and_motion": "As 66%, Sn 27%; stretches Sn–As symmetrically"}, {"frequency_cm-1": 185, "symmetry": "A", "area_percent_of_strongest": 34, "kinetic_energy_and_motion": "As 86%; stretches Sn–As symmetrically"}, {"frequency_cm-1": 202, "symmetry": "E", "area_percent_of_strongest": 35, "kinetic_energy_and_motion": "As 55%, Sn 38%; stretches Sn–As antisymmetrically"}, {"frequency_cm-1": 214, "symmetry": "A", "area_percent_of_strongest": 100, "kinetic_energy_and_motion": "Sn 58%, As 38%; stretches Sn–As symmetrically"}, {"frequency_cm-1": 214, "symmetry": "E", "area_percent_of_strongest": 8, "kinetic_energy_and_motion": "As 57%, Sn 39%; stretches Sn–As antisymmetrically"}], "optical_modes_by_where_symmetry_allows_them": {"Raman and infrared": "28A + 28E"}, "mean_electronic_permittivity": 9.46}, "ground_state": {"method": "r²SCAN+rVV10", "program": "dft", "energy_above_hull_meV_per_atom": 0, "magnetic_order": "none"}, "notes_on_the_results": {"notes": ["Its lines under 50 cm⁻¹ aren't counted among the strongest, in the shares or in the efficiencies. They lie close to the laser's own line, and their areas go nearly as the inverse square of an unsure frequency. As calculated, and in percent of the strongest line above 50 cm⁻¹, the area is 6 at 50 cm⁻¹.", "The line at 169 cm⁻¹ is 70% as strong as the strongest, so the calculation's error could make them change places.", "In the vibration at 214 cm⁻¹, with the largest move of an atom taken as 0.1 Å, the first-order changes of length include 0.00 to +0.10 Å for Sn–As (2.62 to 2.77 Å long, and changing most at 2.66), −0.16 Å for Sn–Sn (2.84 Å long) and −0.05 to +0.04 Å for Sr–As (3.08 to 3.57 Å long, and changing most at 3.11).", "For the three strongest lines above 50 cm⁻¹, the sites with at least 15% of the kinetic energy are: Sn1 (42%), As2 (30%) and Sn2 (16%) in the A line at 214 cm⁻¹; As2 (19%) and As4 (18%) in the A line at 169 cm⁻¹; As1 (44%) and As2 (15%) in the A line at 167 cm⁻¹. An element's sites are numbered in the structure's order.", "With a least direct gap of only 1.24 eV in r²SCAN+rVV10, the Raman strengths are rough, and in our test a gap of 1.2 eV gave ZnO the wrong strongest line. They grow fast as a gap narrows, so any error in the gap shows in them, and a laser of 2.33 eV that is near the real gap, or above it, gives other strengths, by resonance.", "Polar modes are given at their transverse frequencies, with only the Raman area that is scattered within about 15 cm⁻¹ of those. Their longitudinal and oblique waves scatter at other frequencies, up to 220 cm⁻¹, and are left out of the lines, the total and the shares."]}, "run_times": {"this_property": ["r²SCAN+rVV10 finite-difference Γ-point phonons with their ground state (29 atoms, 32 k-points): 21 min on 16 vCPUs (AMD EPYC).", "r²SCAN DFPT permittivity and Born charges with their ground state (29 atoms, 32 k-points, further k-points of its own for the field's response): 2.6 min on 16 vCPUs (AMD EPYC).", "r²SCAN DFPT Raman tensors and χ⁽²⁾ with their ground state (29 atoms, 3×3×3 k-mesh, further k-points of its own for the field's response): 30 min on 16 vCPUs (AMD EPYC).", "Together these used 14 vCPU-hours."]}}